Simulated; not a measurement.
{"material": "amorphous SiO₂/largely crystalline HfO₂ with an oxide layer of 75% Sr and 25% Pr", "family": "dipole layers between amorphous silica and largely crystalline hafnia", "design": {"dopant": "Sr", "codopant": "Pr", "share": 25}, "added_cations_1e14_per_cm2": {"Pr": 1.81, "Sr": 5.44}, "method": "Learned potentials made this structure. NEP89 quenched the two films, and PET-MAD relaxed them, and then, with every mass set to 25 u, melted the middle of the stack at 5000 K, held it at 3200 K for 4.5 ps, cooled it to 1400 K in 9 ps and then to 100 K, and relaxed it. r²SCAN in our DFT code at 500 eV (PAW, Γ point, dipole correction) then relaxed it for up to 12 steps, towards 0.12 eV/Å. Atoms tagged 0 stayed where the potentials put them, and those tagged 2 moved as one body. The undoped stacks' and crystalline oxides' values were calculated beforehand in our DFT code, with the same PAW files. A threshold shift is the vacuum step of a blank, which is the same stack with a layer of HfO₂, less this stack's. The learned potential is poor for open 4f shells, so it melted La in place of Pr, and only the DFT relaxation tells the two apart. There Pr is trivalent, with its 4f electrons held in the core, so their levels are left out of the gap.", "check_against_measurements": "This method missed its check: for six elements, differences between mean shifts were 0.32 V off, where 0.25 was allowed and predicting no change gives 0.44. That supports a large change's direction, and not its size. The other quantities are unchecked. No measured shift was compared for Pr. Measured with Sr alone, in other stacks: the most negative of five caps of unknown dose (Kirsch et al., Applied Physics Letters, 2008), whose shifts were 0.25 to 0.6 V in size (Sivasubramani et al., VLSI Symposium 2007).", "limits": "There is no silicon channel, gate metal or fixed charge, and the layer was put at the interface by hand. The potentials have no explicit long-range electrostatics. PET-MAD's energies favour large dipoles more than r²SCAN's do, so it probably exaggerates differences between layers. The slab's free faces can set its gap. The melt's height is fixed by an assumed volume for each oxide, which the added thickness mostly repeats.", "note": "This is one small glass. Its step scatters from glass to glass by 0.6 to 1.2 V, depending on the layer, so only the mean of many is a prediction. A state's shares are as our DFT code divides it among the atoms, and another division would give other shares.", "caution": "Some of these results are doubtful; see the notes after them.", "zero_of_the_shifts": "The blank only adds HfO₂ to HfO₂, which should shift nothing, yet its vacuum step lies 0.26 ± 0.05 V from that of the stack with no layer, for an unknown cause. So the zero of these shifts is unsure by about that much, and those from the blank were mostly more negative than the measured ones.", "threshold_shift_of_all_cells_V": {"mean": -0.888, "standard_error": 0.077, "cells": 127, "mean_from_the_stack_with_no_layer": -0.621}, "r2SCAN": {"vacuum_step_hafnia_less_silica_eV": -0.657, "slab_gap_eV": 4.408, "highest_filled_state_shares": {"O": 0.94, "Si": 0.0, "Hf": 0.05, "Pr": 0.01, "Sr": 0.0}, "lowest_empty_state_shares": {"O": 0.65, "Si": 0.11, "Hf": 0.04, "Pr": 0.03, "Sr": 0.16}, "threshold_shift_V": -0.35, "largest_force_left_eV_per_angstrom": 0.091, "dopants": {"Pr": {"effective_coordination_number": 5.91, "oxygen_bond_angstrom": 2.451, "share_of_its_oxygens_on_Si": 0.57, "share_of_its_oxygens_on_Hf": 0.5}, "Sr": {"effective_coordination_number": 5.02, "oxygen_bond_angstrom": 2.496, "share_of_its_oxygens_on_Si": 0.63, "share_of_its_oxygens_on_Hf": 0.52}}, "Si_O_Si_bridges": 41, "oxygens_on_one_Si": 14, "O_O_bonds": 0}, "structure_from_the_learned_potentials": {"cell_angstrom": [10.5, 10.5, 29.0], "elements": "O Si O Si O O O O O O Si O Si O O O O Si O Si O O O Si O O Si O O O O Si Si Si O O Si O Si O O O O O O O Si Si Si O Si O Si Si O Si O O O O Si O Si Si O O O O O O Si O O Hf O O Hf Hf Hf Hf O Hf O O Hf O Hf Hf Hf Hf O Hf O O O Hf O O Hf Hf O O O O O O O O O O O Hf Hf O O O O O Hf O Hf Hf O Hf Hf O O O Hf O O O O O O O Hf O O O O O O O O O Pr Sr O Sr O Pr O Sr O O Sr O O Sr Sr", "tags": "01110011101001001010010001100110000011100011000111010000011110111111101121121222211212222111122112211222212212121121222121121112222112111112121111111111111111111", "positions_angstrom": [[3.092, 1.121, 7.525], [9.486, 8.732, 11.28], [5.395, 5.951, 9.59], [7.115, 10.462, 10.526], [2.183, 6.984, 5.734], [3.866, 6.94, 7.775], [2.049, 2.266, 9.48], [9.778, 8.117, 9.82], [3.903, 2.061, 11.641], [9.058, 6.115, 8.443], [1.739, 10.005, 11.149], [5.565, 9.463, 7.367], [1.804, 0.98, 8.491], [0.356, 5.783, 10.452], [3.583, 2.873, 5.711], [0.832, 9.074, 6.373], [9.329, 2.9, 10.546], [8.568, 6.41, 6.933], [1.761, 10.207, 9.521], [7.041, 9.083, 7.928], [3.903, 4.361, 8.008], [5.342, 10.431, 18.48], [1.005, 6.893, 8.046], [4.42, 4.039, 6.494], [9.868, 6.897, 6.043], [6.302, 3.572, 15.664], [4.926, 1.078, 12.549], [9.535, 0.22, 5.364], [8.294, 2.97, 7.994], [1.597, 1.041, 11.768], [5.881, 0.16, 11.565], [8.001, 0.454, 5.897], [0.483, 0.132, 6.099], [3.167, 1.306, 5.92], [6.786, 10.088, 5.159], [8.024, 4.979, 6.31], [1.765, 5.354, 11.162], [5.164, 5.01, 12.019], [6.664, 2.235, 14.841], [7.524, 7.674, 7.175], [7.779, 2.079, 5.719], [0.487, 0.898, 7.546], [6.909, 9.177, 9.539], [9.934, 9.16, 15.103], [7.997, 10.326, 7.426], [5.934, 3.531, 6.701], [3.774, 6.914, 6.13], [8.055, 2.828, 9.625], [2.36, 2.262, 11.054], [0.343, 9.416, 11.773], [7.532, 3.424, 6.642], [7.307, 6.294, 11.382], [3.947, 5.738, 8.881], [5.308, 9.598, 5.77], [4.627, 8.132, 5.419], [0.841, 7.464, 6.522], [4.285, 0.281, 5.352], [7.35, 1.335, 9.779], [6.967, 7.646, 13.727], [8.35, 9.894, 11.461], [0.527, 9.482, 16.226], [4.343, 5.45, 5.666], [10.348, 6.705, 9.202], [6.2, 5.216, 10.811], [6.918, 3.897, 10.194], [2.075, 5.985, 12.59], [1.826, 3.716, 11.601], [2.854, 5.684, 10.038], [7.862, 10.058, 17.997], [1.712, 0.873, 5.288], [7.933, 6.677, 12.858], [4.834, 5.658, 17.732], [3.741, 3.095, 21.834], [6.49, 8.558, 18.321], [8.264, 2.659, 17.85], [8.942, 8.342, 23.789], [1.273, 8.259, 18.646], [10.239, 3.09, 23.417], [2.327, 8.343, 22.316], [4.991, 3.091, 23.418], [6.462, 10.091, 22.026], [4.382, 3.881, 16.678], [7.627, 1.326, 20.061], [8.991, 6.59, 21.831], [9.139, 10.124, 19.652], [8.942, 1.344, 23.788], [10.238, 6.59, 23.416], [10.24, 10.09, 23.417], [7.576, 1.341, 22.313], [1.587, 4.992, 18.224], [2.509, 8.417, 20.274], [4.038, 3.199, 19.776], [6.322, 0.961, 15.867], [8.991, 10.09, 21.831], [3.693, 8.344, 23.792], [3.612, 6.896, 16.348], [1.527, 0.177, 15.781], [3.692, 4.848, 23.793], [2.326, 4.844, 22.317], [4.224, 6.324, 19.743], [5.076, 8.149, 19.707], [0.883, 4.841, 23.839], [3.692, 1.344, 23.791], [8.942, 4.843, 23.789], [1.214, 6.593, 22.028], [0.214, 3.644, 18.619], [8.992, 3.091, 21.83], [6.135, 8.34, 23.837], [5.231, 4.732, 20.222], [6.464, 3.09, 22.028], [0.144, 6.412, 18.557], [4.99, 10.09, 23.418], [6.814, 1.372, 18.0], [7.715, 8.416, 20.165], [6.134, 1.341, 23.839], [8.294, 4.859, 20.099], [1.213, 3.091, 22.029], [1.213, 10.093, 22.029], [7.577, 4.841, 22.313], [10.24, 1.248, 19.795], [2.326, 1.342, 22.317], [8.925, 6.73, 19.62], [5.284, 8.196, 16.726], [7.576, 8.342, 22.314], [3.841, 9.946, 19.73], [2.913, 3.344, 18.081], [3.06, 1.345, 20.105], [3.741, 10.092, 21.833], [4.99, 6.59, 23.417], [6.462, 6.591, 22.026], [3.742, 6.594, 21.833], [4.605, 5.54, 15.146], [5.306, 2.709, 18.221], [0.884, 8.341, 23.841], [2.682, 9.818, 18.142], [2.751, 6.827, 18.321], [9.102, 2.993, 19.608], [2.604, 4.853, 20.102], [10.234, 8.447, 19.961], [0.884, 1.34, 23.841], [7.757, 6.998, 17.983], [6.134, 4.84, 23.839], [1.393, 8.082, 16.486], [3.645, 2.634, 15.326], [4.374, 10.499, 13.571], [5.718, 2.223, 13.42], [3.868, 10.342, 15.85], [1.328, 1.473, 18.021], [3.412, 8.144, 14.772], [4.658, 7.973, 12.723], [2.373, 5.164, 16.353], [3.74, 4.134, 13.542], [8.132, 1.96, 14.248], [9.406, 3.382, 12.783], [10.493, 9.78, 17.77], [9.253, 7.611, 12.426], [7.918, 9.929, 14.349], [8.439, 5.415, 13.696], [2.827, 9.028, 11.701], [1.192, 7.938, 13.731], [7.02, 5.936, 15.87]]}, "structure_after_r2SCAN": {"cell_angstrom": [10.5, 10.5, 29.0], "elements": "O Si O Si O O O O O O Si O Si O O O O Si O Si O O O Si O O Si O O O O Si Si Si O O Si O Si O O O O O O O Si Si Si O Si O Si Si O Si O O O O Si O Si Si O O O O O O Si O O Hf O O Hf Hf Hf Hf O Hf O O Hf O Hf Hf Hf Hf O Hf O O O Hf O O Hf Hf O O O O O O O O O O O Hf Hf O O O O O Hf O Hf Hf O Hf Hf O O O Hf O O O O O O O Hf O O O O O O O O O Pr Sr O Sr O Pr O Sr O O Sr O O Sr Sr", "tags": "01110011101001001010010001100110000011100011000111010000011110111111101121121222211212222111122112211222212212121121222121121112222112111112121111111111111111111", "positions_angstrom": [[3.092, 1.121, 7.525], [9.504, 8.758, 11.25], [5.411, 5.963, 9.546], [7.144, 10.472, 10.499], [2.183, 6.984, 5.734], [3.866, 6.94, 7.775], [1.982, 2.291, 9.446], [9.794, 8.158, 9.777], [3.924, 2.14, 11.509], [9.058, 6.115, 8.443], [1.762, 10.001, 11.124], [5.565, 9.463, 7.367], [1.804, 0.98, 8.491], [0.361, 5.818, 10.448], [3.583, 2.873, 5.711], [0.832, 9.074, 6.373], [9.356, 3.006, 10.542], [8.568, 6.41, 6.933], [1.805, 10.208, 9.499], [7.041, 9.083, 7.928], [3.903, 4.361, 8.008], [5.344, 10.549, 18.291], [1.005, 6.893, 8.046], [4.42, 4.039, 6.494], [9.868, 6.897, 6.043], [6.307, 3.647, 15.489], [4.928, 1.145, 12.424], [9.535, 0.22, 5.364], [8.294, 2.97, 7.994], [1.676, 1.038, 11.748], [5.865, 0.214, 11.453], [8.001, 0.454, 5.897], [0.483, 0.132, 6.099], [3.167, 1.306, 5.92], [6.786, 10.088, 5.159], [8.024, 4.979, 6.31], [1.756, 5.363, 11.148], [5.249, 5.102, 11.981], [6.642, 2.294, 14.684], [7.524, 7.674, 7.175], [7.779, 2.079, 5.719], [0.487, 0.898, 7.546], [6.916, 9.179, 9.528], [9.915, 9.321, 14.912], [7.997, 10.326, 7.426], [5.934, 3.531, 6.701], [3.774, 6.914, 6.13], [8.087, 2.854, 9.626], [2.359, 2.282, 11.003], [0.332, 9.497, 11.725], [7.532, 3.424, 6.642], [7.423, 6.274, 11.246], [3.947, 5.738, 8.881], [5.308, 9.598, 5.77], [4.627, 8.132, 5.419], [0.841, 7.464, 6.522], [4.285, 0.281, 5.352], [7.464, 1.331, 9.769], [7.003, 7.619, 13.583], [8.33, 9.872, 11.464], [0.505, 9.644, 16.032], [4.343, 5.45, 5.666], [10.341, 6.724, 9.196], [6.254, 5.235, 10.744], [6.888, 3.876, 10.132], [2.101, 5.969, 12.577], [1.819, 3.723, 11.577], [2.863, 5.675, 10.038], [7.862, 10.175, 17.748], [1.712, 0.873, 5.288], [8.0, 6.657, 12.74], [4.842, 5.764, 17.536], [3.732, 3.215, 21.614], [6.496, 8.681, 18.114], [8.25, 2.786, 17.626], [8.932, 8.462, 23.568], [1.258, 8.372, 18.427], [10.229, 3.21, 23.196], [2.318, 8.463, 22.096], [4.981, 3.211, 23.198], [6.452, 10.211, 21.806], [4.401, 3.965, 16.505], [7.613, 1.443, 19.833], [8.981, 6.71, 21.611], [9.142, 10.243, 19.43], [8.932, 1.464, 23.568], [10.229, 6.71, 23.196], [10.23, 10.21, 23.197], [7.566, 1.461, 22.093], [1.577, 5.104, 17.995], [2.499, 8.526, 20.048], [4.017, 3.321, 19.578], [6.24, 1.046, 15.71], [8.981, 10.21, 21.611], [3.683, 8.464, 23.572], [3.637, 6.98, 16.155], [1.517, 0.33, 15.598], [3.682, 4.967, 23.572], [2.316, 4.964, 22.097], [4.207, 6.441, 19.537], [5.067, 8.258, 19.476], [0.873, 4.961, 23.619], [3.682, 1.464, 23.571], [8.932, 4.962, 23.569], [1.204, 6.713, 21.808], [0.197, 3.761, 18.374], [8.982, 3.211, 21.61], [6.126, 8.46, 23.616], [5.209, 4.853, 20.024], [6.454, 3.21, 21.808], [0.147, 6.527, 18.364], [4.98, 10.21, 23.198], [6.809, 1.488, 17.814], [7.709, 8.546, 19.939], [6.125, 1.46, 23.619], [8.3, 4.983, 19.873], [1.203, 3.211, 21.809], [1.204, 10.213, 21.808], [7.567, 4.961, 22.093], [10.224, 1.377, 19.588], [2.316, 1.462, 22.097], [8.925, 6.852, 19.404], [5.328, 8.32, 16.493], [7.566, 8.461, 22.093], [3.834, 10.051, 19.514], [2.907, 3.47, 17.876], [3.045, 1.457, 19.882], [3.732, 10.212, 21.613], [4.98, 6.71, 23.197], [6.452, 6.71, 21.806], [3.732, 6.714, 21.612], [4.613, 5.625, 14.955], [5.302, 2.819, 18.048], [0.874, 8.461, 23.62], [2.7, 9.915, 17.913], [2.742, 6.94, 18.092], [9.093, 3.12, 19.379], [2.587, 4.975, 19.882], [10.23, 8.568, 19.75], [0.874, 1.46, 23.62], [7.776, 7.131, 17.76], [6.125, 4.96, 23.618], [1.327, 8.217, 16.284], [3.655, 2.695, 15.191], [4.354, 10.572, 13.426], [5.71, 2.308, 13.27], [3.862, 10.426, 15.698], [1.337, 1.596, 17.829], [3.403, 8.252, 14.629], [4.669, 7.938, 12.636], [2.358, 5.279, 16.123], [3.758, 4.174, 13.394], [8.106, 1.945, 14.133], [9.503, 3.337, 12.819], [10.489, 9.933, 17.586], [9.326, 7.596, 12.355], [7.797, 9.916, 14.375], [8.5, 5.407, 13.597], [2.791, 8.948, 11.644], [1.172, 7.957, 13.664], [7.04, 5.994, 15.696]]}, "notes_on_the_results": {"known_limit": "Where our DFT code holds a lanthanide's 4f shell in the core, it uses pslibrary's PAW files with an added f projector. That projector was set by agreement with VASP, so a repeat in VASP isn't wholly independent. "}, "run_times": ["melt and quench of 2 cells with the learned potential PET-MAD, 64 runs (161 atoms): 2,069 to 5,123 s each on 4 vCPUs (AMD EPYC, Intel Xeon).", "r²SCAN relaxation in our DFT code, 127 runs (161 atoms): 134 to 1,292 s each on 16 vCPUs (AMD EPYC, Intel Xeon).", "HSE06 single point in our DFT code, 4 runs (161 atoms): 418 to 782 s each on 16 vCPUs (AMD EPYC, Intel Xeon)."]}